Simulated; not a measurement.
{"material": "A free film of polar orthorhombic (Pca2₁) HfO2 with (111) faces, 5 layers of cations thick, with its lattice free, with 1 × (OH⁻ added on the polarisation's positive face and H⁺ added on its negative one) in the cell", "series": ["A free film of polar orthorhombic (Pca2₁) HfO2 with (111) faces, 5 layers of cations thick, with 1 × (OH⁻ added on the polarisation's positive face and H⁺ added on its negative one) in the cell. What changes is the strain.", "A free film of polar orthorhombic (Pca2₁) HfO2 with (111) faces, 5 layers of cations thick, with its lattice free. What changes is what cancels the polarisation's bound charge.", "A free film of a compound in the phase polar orthorhombic (Pca2₁) with (111) faces, 5 layers of cations thick, with its lattice free, with 1 × (OH⁻ added on the polarisation's positive face and H⁺ added on its negative one) in the cell. What changes is the compound."], "method": "Plane-wave PAW DFT in VASP 6.6.1, with static nuclei and a 600 eV cutoff, on a neutral periodic film of Hf20O41H2 with 14 Å of vacuum and a dipole correction. It was cut from the crystal's r²SCAN+rVV10 structure (indexed on a cell of 5.225, 5.015 and 5.038 Å at 90.0°, 90.0° and 90.0°), with a face of 7.108 × 7.242 Å at 60.8°. Energies are on a 1×2 k-mesh that is shifted off Γ. Levels are on a 2×2 one with Γ, which can miss a band's edge, and so are HSE06's energies, as differences from r²SCAN+rVV10's. One-shot HSE06 is HSE06's energy and levels on r²SCAN+rVV10's orbitals, without self-consistency. There is no vibrational energy, substrate or electrode. It began as the film that was found at that lattice with the help of the learned potential PET-MAD, whose search is in its own record, and r²SCAN+rVV10 then relaxed its atoms and its face's cell, with steps from PET-MAD. Areas are those before that, and its bonds are compared with the crystal's with that strain undone. Every atom was free, with no symmetry. The other functionals' values are single points on that structure and on its crystal's. By our own marks, a film keeps its phase if at most a twentieth of its middle layers' bonds break, as few are new, and as vectors they lie within 0.35 Å of the crystal's on average. A bond that moves by over 1.2 Å counts as broken.", "known_errors": ["We have no measured energy for this sort of ending.", "The crystals' ionisation energies in HSE06, one-shot or self-consistent, against 9 from photoemission on oxides and GaN: 7% off on average (our mark is 10%), and 3 are too large in size; the changes between them are 71% off (mark 50%), and 24 of 27 go the right way. This missed our marks.", "A search with twice the effort, from another seed, found a lower form, by over 0.02 J/m², in 3 of 34 films with an ending or moved ions that keep their phase. The largest gain was 0.09 J/m², or 8% of their mean surface energy.", "The records give the forms so found, but a film with no such start may have missed as much.", "With hydrogen on the faces, the levels depend on which of several nearly tied arrangements is lowest. In 33 of our first 94 watered films with several forms, those within 0.1 eV of each other differed by over 0.5 eV in the vacuum's step, and by up to 1.9 eV, or 30% of an ionisation energy.", "In PBEsol, Quantum ESPRESSO's energies for each area differ from VASP's by 1.1% on average, in 82 of our bare films.", "On average over the 348 of our bare HfO2 films that had both, one-shot HSE06 differs from self-consistent HSE06 by 0.3% in the energy for each area, +0.05 eV (+0.6%) in the ionisation energy and +0.13 eV (+2.5%) in the gap.", "Another code, our DFT code, with its own PAW files, puts the polar, antipolar and tetragonal crystals' r²SCAN+rVV10 energies over the monoclinic's within 2.1 meV per cation of VASP's, and within 3.5%."], "thickness_at_the_crystal's_density_nm": 1.47, "r²SCAN+rVV10_phase": "Of the 53 bonds that its middle has as cut, it has broken 0, and it has made 0 new. As vectors they lie 0.05 Å from the crystal's. The coordination there is 6.8. So it keeps its phase.", "energies": {"about": "The film's energy over that of its crystal and the gases, for the area of its two faces, so it's their mean. The cell takes up 1 H2O, as free molecules at 0 K.", "surface_energy_J_per_m2": {"r²SCAN+rVV10": 1.209, "r²SCAN": 1.01, "PBEsol": 0.93, "LDA": 1.035, "one-shot HSE06": 0.919, "spread_as_percent_of_the_main_value": 24}, "the_compound's_usual_phase": "monoclinic (P2₁/c)", "the_film's_energy_over_that_phase's_crystal_and_the_gases_meV_per_cation": {"r²SCAN+rVV10": 383.8, "r²SCAN": 344.8, "PBEsol": 320.7, "LDA": 338.7, "one-shot HSE06": 329.5}, "its_own_crystal's_part_of_that_meV_per_cation": {"r²SCAN+rVV10": 44.8, "r²SCAN": 61.7, "PBEsol": 60.0, "LDA": 48.6, "one-shot HSE06": 71.9}, "energy_of_the_change_from_the_bare_film_eV": {"for": "each pair of charges", "r²SCAN+rVV10": -2.905, "r²SCAN": -2.64, "PBEsol": -2.581, "LDA": -3.123, "one-shot HSE06": -2.296, "methods_agree_on_the_sign": "yes"}}, "r²SCAN+rVV10_stress": {"principal_strains_percent": [-0.27, -2.57], "energy_gained_by_freeing_the_lattice_meV_per_cation": 20.8}, "r²SCAN+rVV10_polarisation": {"the_crystal's_bound_charge_by_formal_charges": "0.91 e on each face of the cell (33 μC/cm²), positive on the bottom", "opposite_charge_of_the_moved_ions_e": 1, "cations'_mean_shift_against_the_anions_along_x_y_and_the_normal_A": {"in_the_crystal": [0.204, -0.114, -0.168], "in_the_film's_middle": [0.207, -0.131, -0.192]}, "about_that_shift": "The film's is the crystal's, plus the mean change in each middle cation's offset from the centre of the 8 anions that are its nearest in the unstrained crystal. ", "that_shift_in_the_middle_along_the_crystal's_as_percent_of_it": 108}, "levels_eV": {"the_top's_vacuum_over_the_bottom's": {"r²SCAN+rVV10": -0.04, "r²SCAN": -0.04, "PBEsol": -0.05, "LDA": -0.04}, "about_the_edges": "Against the vacuum beside each face. The film's own edges are its last filled and first empty levels, wherever in the film they lie. The crystal's edges are those of the bulk, placed by the mean potential at the middle layers' cations, so they leave out surface states and confinement.", "the_film's_own_edges": {"r²SCAN+rVV10": {"top": {"ionisation_energy": 6.42, "electron_affinity": 1.76}, "bottom": {"ionisation_energy": 6.46, "electron_affinity": 1.8}, "gap": 4.66}, "one-shot HSE06": {"top": {"ionisation_energy": 7.18, "electron_affinity": 1.29}, "bottom": {"ionisation_energy": 7.22, "electron_affinity": 1.33}, "gap": 5.89}}, "the_crystal's_edges": {"r²SCAN+rVV10": {"top": {"ionisation_energy": 6.59, "electron_affinity": 1.61}, "bottom": {"ionisation_energy": 6.63, "electron_affinity": 1.65}, "gap": 4.98}, "one-shot HSE06": {"top": {"ionisation_energy": 7.34, "electron_affinity": 1.11}, "bottom": {"ionisation_energy": 7.38, "electron_affinity": 1.15}, "gap": 6.23}}, "change_in_the_crystal's_ionisation_energy_from_the_bare_film_as_the_faces'_mean": {"r²SCAN+rVV10": -0.77, "one-shot HSE06": -0.77, "methods_agree_on_the_sign": "yes"}}, "r²SCAN+rVV10_structure": {"about": "Coordinations are Hoppe's effective ones, with their weighted bond lengths. An anion's charge is Bader's, with its hydrogens'. A face's anions are those down to 1.2 Å under its outer layer of cations.", "space_group_within_0.05_A": "P1", "its_cut_leaves_two_like_faces": false, "the_crystal": {"coordination": 6.8, "bond_A": 2.131, "bader_charge_e": 2.67, "anions": ["4 O on 3 cations at 2.10 Å, -1.32 e", "4 O on 4 cations at 2.17 Å, -1.34 e"]}, "layers_of_cations_from_the_top": {"coordination": [5.9, 6.8, 6.8, 6.8, 6.2], "bond_A": [2.099, 2.12, 2.121, 2.123, 2.131], "bader_charge_e": [2.63, 2.66, 2.66, 2.66, 2.64]}, "spacings_between_them_A": [2.964, 2.979, 2.967, 2.983], "their_changes_from_the_crystal's_percent": [0.9, 1.4, 1.0, 1.5], "each_face's_anions_and_any_foreign_ones_inside": {"top": ["1 O on 2 cations at 1.98 Å, -1.27 e", "4 O on 3 cations at 2.13 Å, -1.33 e", "2 O on 4 cations at 2.16 Å, -1.33 e", "1 OH on 2 cations at 2.17 Å, -0.70 e"], "bottom": ["5 O on 3 cations at 2.16 Å, -1.32 e", "2 O on 4 cations at 2.17 Å, -1.34 e", "1 OH on 2 cations at 2.21 Å, -0.69 e"]}, "cell_A": [[6.926, 0.011, 0.0], [3.457, 6.307, 0.0], [0.0, 0.0, 30.0]], "fractional_positions": {"H": "0.2934 0.3028 0.7668; 0.3727 0.8401 0.2332", "O": "0.2434 0.2658 0.7401; 0.7285 0.9772 0.7301; 0.3070 0.8663 0.7221; 0.7848 0.3450 0.7202; 0.1336 0.6492 0.7063; 0.6664 0.6933 0.6779; 0.1258 0.1840 0.6669; 0.5002 0.2777 0.6651; 0.9247 0.9518 0.6397; 0.3892 0.6588 0.6300; 0.9885 0.5461 0.6256; 0.4674 0.9985 0.6208; 0.7959 0.3445 0.6049; 0.3277 0.3691 0.5786; 0.7901 0.8621 0.5684; 0.1683 0.9572 0.5653; 0.5798 0.6344 0.5399; 0.0444 0.3487 0.5316; 0.6510 0.2269 0.5272; 0.1288 0.6815 0.5209; 0.4560 0.0264 0.5065; 0.9901 0.0507 0.4796; 0.4512 0.5393 0.4688; 0.8210 0.6441 0.4660; 0.2396 0.3143 0.4405; 0.7001 0.0364 0.4338; 0.3175 0.9086 0.4283; 0.7906 0.3640 0.4216; 0.1143 0.7090 0.4105; 0.6508 0.7330 0.3786; 0.1083 0.2210 0.3691; 0.4802 0.3297 0.3654; 0.8713 0.9976 0.3462; 0.3347 0.7406 0.3388; 0.9853 0.5847 0.3288; 0.4430 0.0517 0.3215; 0.7560 0.4137 0.3025; 0.3110 0.4003 0.2752; 0.0414 0.0630 0.2729; 0.7790 0.8833 0.2698; 0.4219 0.7292 0.2552", "Hf": "0.9762 0.0029 0.7031; 0.9827 0.4737 0.6952; 0.4691 0.0218 0.6948; 0.4659 0.5526 0.6940; 0.6588 0.6792 0.6024; 0.6466 0.1649 0.6008; 0.1395 0.2184 0.5969; 0.1272 0.7091 0.5918; 0.3209 0.3568 0.5038; 0.3123 0.8433 0.4997; 0.7981 0.9035 0.4980; 0.7884 0.3899 0.4932; 0.9821 0.0375 0.4055; 0.9717 0.5277 0.4011; 0.4564 0.5851 0.3989; 0.4528 0.0745 0.3937; 0.6369 0.7324 0.3064; 0.1184 0.2730 0.3023; 0.6492 0.1917 0.3003; 0.1236 0.7573 0.2924"}}, "run_times": ["a crystal's r²SCAN+rVV10 relaxation in VASP, with steps from PET-MAD (12 atoms): 430 s on 8 vCPUs (AMD EPYC).", "a search of the faces with the learned potential PET-MAD, 5 runs (60 to 63 atoms): 342 to 617 s each on 16 vCPUs (AMD EPYC, Intel Xeon).", "a film's r²SCAN+rVV10 relaxation in VASP, with steps from PET-MAD, 9 runs (60 to 63 atoms): 554 to 2,209 s each on 16 vCPUs (AMD EPYC, Intel Xeon).", "relaxations with the learned potential PET-MAD, 3 runs (60 to 63 atoms): 34 to 90 s each on 8 vCPUs (AMD EPYC, Intel Xeon).", "a film's single points in VASP, in r²SCAN+rVV10, r²SCAN, PBEsol and the LDA, with Bader's charges by critic2, 2 runs (60 to 63 atoms): 1,429 to 1,711 s each on 16 vCPUs (Intel Xeon).", "a film's one-shot HSE06 single point in VASP, after one in r²SCAN+rVV10, 2 runs (60 to 63 atoms): 1,077 to 1,195 s each on 16 vCPUs (AMD EPYC).", "a crystal's single points in VASP, in r²SCAN+rVV10, r²SCAN, PBEsol and the LDA, with Bader's charges by critic2, 2 runs (12 atoms): 207 to 257 s each on 8 vCPUs (AMD EPYC).", "a crystal's one-shot HSE06 single point in VASP, after one in r²SCAN+rVV10, 3 runs (12 atoms): 124 to 188 s each on 8 vCPUs (AMD EPYC).", "a crystal's r²SCAN+rVV10 relaxation in VASP, with steps from PET-MAD (12 atoms): 473 s on 16 vCPUs (AMD EPYC).", "a crystal's single points in VASP, in r²SCAN+rVV10, r²SCAN, PBEsol and the LDA, with Bader's charges by critic2 (12 atoms): 176 s on 16 vCPUs (AMD EPYC).", "a molecule's r²SCAN+rVV10 relaxation in VASP, and its single points in the other functionals (3 atoms): 457 s on 16 vCPUs (AMD EPYC)."]}